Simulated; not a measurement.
{"formula": "LiCa2Si3", "space_group": "Pnnm", "property": "surface energy and work function", "of": {"face": "(0 1 0)", "termination": "Li, with Ca at 0.76 Å beneath it as cut"}, "method": {"name": "r²SCAN on a slab", "program": "dft", "known_error": "In our r²SCAN tests, work functions were 0.2 eV too low on average and up to 0.7 (37 faces of 16 crystals), and five elements' mean surface energies within 21% of measurement; compounds' are untested."}, "notes": ["The surface stress is rough: in our test on one face of a metal, it went from 0.8 to 1.9 N/m with the mesh and the thickness.", "The cut breaks 8.7 Ca–Si (2.96 to 3.37 Å), 8.7 Li–Ca (3.31 Å) and 4.4 Li–Si (2.74 Å) bonds per nm², besides 8.7 Li–Ca (3.73 Å) contacts, for the two new faces together.", "The slab is bare and stoichiometric. A learned potential (PET-OMat) chose its cut and starting positions, from which r²SCAN relaxed it. A reconstruction may have been missed, and no other thickness was tried."], "caution": "The crystal's structure or ground state is in some doubt; see the notes after the results.", "structure": {"cell": {"a": 10.496, "b": 11.23, "c": 4.378}, "sites": [["Li", "4g", 0.1398, 0.2186, 0], ["Ca", "4g", 0.178, 0.9265, 0], ["Ca", "4g", 0.4495, 0.1507, 0], ["Si", "4g", 0.1081, 0.4609, 0], ["Si", "4g", 0.2446, 0.6329, 0], ["Si", "4g", 0.4651, 0.5985, 0]], "relaxed_in": "r²SCAN", "starting_structure": "a measured one from the Crystallography Open Database", "slab": {"atoms": 24, "thickness_A": 11.2, "surface_cell": {"a": 4.38, "b": 10.5, "gamma": 90.0}}}, "values": {"surface_energy_J_per_m2": 0.5, "work_function_eV": 2.66, "tensile_surface_stress_averaged_over_directions_N_per_m": 0.9, "outer_atoms_move_out_from_slab_middle_A": {"Li": -0.1}}, "ground_state": {"method": "r²SCAN", "program": "dft", "energy_above_hull_meV_per_atom": 0, "magnetic_order": "none"}, "notes_on_the_results": {"notes": ["The remaining notes are on the crystal's structure and ground state.", "Learned potentials relaxed some other structures of this formula and put them higher, and DFT didn't calculate them, so one may still be lower."]}, "run_times": {"this_property": ["The learned potential PET-OMat, first guess at the structure, which DFT may not use (24 atoms): 9 s on 4 vCPUs (AMD EPYC).", "The learned potential PET-OMat, screening and relaxations of candidate slabs, 3 runs (at most 112 atoms): from 63 s (1 face) to 9.5 min (14 faces) on 16 vCPUs (AMD EPYC), summing to 13 min.", "r²SCAN relaxation in a fixed cell, 5 runs (cell with vacuum): from 31 s (24 atoms, 36 k-points, 4 steps) to 85 s (48 atoms, 20 k-points, 7 steps) on 16 vCPUs (AMD EPYC), summing to 4.5 min.", "r²SCAN single point, 9 runs: from 25 s (24 atoms, 455 k-points) to 83 s (48 atoms, 52 k-points, cell with vacuum) on 16 vCPUs (AMD EPYC), summing to 6.3 min.", "Together these used 6.3 vCPU-hours.", "These runs were for 5 cuts of its faces together."]}}